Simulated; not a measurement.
{"material": "amorphous SiO₂/largely crystalline HfO₂ with an oxide layer of 50% Nd and 50% W", "family": "dipole layers between amorphous silica and largely crystalline hafnia", "design": {"dopant": "W", "codopant": "Nd", "share": 50}, "added_cations_1e14_per_cm2": {"Nd": 3.63, "W": 3.63}, "method": "Learned potentials made this structure. NEP89 quenched the two films, and PET-MAD relaxed them, and then, with every mass set to 25 u, melted the middle of the stack at 5000 K, held it at 3200 K for 4.5 ps, cooled it to 1400 K in 9 ps and then to 100 K, and relaxed it. r²SCAN in our DFT code at 500 eV (PAW, Γ point, dipole correction) then relaxed it for up to 12 steps, towards 0.12 eV/Å. Atoms tagged 0 stayed where the potentials put them, and those tagged 2 moved as one body. The undoped stacks' and crystalline oxides' values were calculated beforehand in our DFT code, with the same PAW files. A threshold shift is the vacuum step of a blank, which is the same stack with a layer of HfO₂, less this stack's. The learned potential is poor for open 4f shells, so it melted La in place of Nd, and only the DFT relaxation tells the two apart. There Nd is trivalent, with its 4f electrons held in the core, so their levels are left out of the gap.", "check_against_measurements": "This method missed its check: for six elements, differences between mean shifts were 0.32 V off, where 0.25 was allowed and predicting no change gives 0.44. That supports a large change's direction, and not its size. The other quantities are unchecked. No measured shift was compared for Nd. No measured shift was compared for W.", "limits": "There is no silicon channel, gate metal or fixed charge, and the layer was put at the interface by hand. The potentials have no explicit long-range electrostatics. PET-MAD's energies favour large dipoles more than r²SCAN's do, so it probably exaggerates differences between layers. The slab's free faces can set its gap. The melt's height is fixed by an assumed volume for each oxide, which the added thickness mostly repeats.", "note": "This is one small glass. Its step scatters from glass to glass by 0.6 to 1.2 V, depending on the layer, so only the mean of many is a prediction. A state's shares are as our DFT code divides it among the atoms, and another division would give other shares.", "caution": "Some of these results are doubtful; see the notes after them.", "zero_of_the_shifts": "The blank only adds HfO₂ to HfO₂, which should shift nothing, yet its vacuum step lies 0.26 ± 0.05 V from that of the stack with no layer, for an unknown cause. So the zero of these shifts is unsure by about that much, and those from the blank were mostly more negative than the measured ones.", "threshold_shift_of_all_cells_V": {"mean": -0.322, "standard_error": 0.081, "cells": 128, "mean_from_the_stack_with_no_layer": -0.058}, "r2SCAN": {"vacuum_step_hafnia_less_silica_eV": -2.444, "slab_gap_eV": 2.943, "highest_filled_state_shares": {"Si": 0.03, "O": 0.94, "Hf": 0.0, "Nd": 0.02, "W": 0.0}, "lowest_empty_state_shares": {"Si": 0.0, "O": 0.4, "Hf": 0.08, "Nd": 0.01, "W": 0.51}, "threshold_shift_V": 0.904, "largest_force_left_eV_per_angstrom": 0.494, "dopants": {"Nd": {"effective_coordination_number": 4.85, "oxygen_bond_angstrom": 2.334, "share_of_its_oxygens_on_Si": 0.5, "share_of_its_oxygens_on_Hf": 0.25}, "W": {"effective_coordination_number": 4.51, "oxygen_bond_angstrom": 1.831, "share_of_its_oxygens_on_Si": 0.05, "share_of_its_oxygens_on_Hf": 0.65}}, "Si_O_Si_bridges": 44, "oxygens_on_one_Si": 8, "O_O_bonds": 0}, "structure_from_the_learned_potentials": {"cell_angstrom": [10.5, 10.5, 31.0], "elements": "Si O Si O O O O Si Si Si O Si Si O O O O O Si O O O Si Si O O Si O O Si Si O Si O O O O O Si O O Si O O O O O Si Si O O O O Si Si O O O O O O Si Si O O O O Si O Si O O O Hf Hf O Hf Hf O Hf Hf O O O O O O O O O Hf Hf Hf O O O O O O O Hf Hf Hf Hf O O O O Hf O O O Hf O O Hf O O O O O Hf O O O O O Hf O O O O Hf O Hf Hf Hf Hf O O O O O Hf O O Nd O W W O O O O O O O O O Nd Nd O O W W O O O O Nd", "tags": "11111001000011011001110101010110000100111000010100101100000111001011101122211121121121111122211112121112121211111212221211212212111211111211122111111111111111111111111111", "positions_angstrom": [[6.275, 7.092, 9.903], [2.455, 9.588, 12.289], [0.719, 3.733, 10.897], [3.326, 1.391, 12.43], [7.287, 0.589, 10.195], [4.228, 0.771, 6.397], [3.615, 0.023, 8.751], [0.139, 6.673, 10.489], [8.544, 1.323, 6.513], [1.654, 8.799, 7.017], [7.317, 7.693, 6.494], [6.32, 3.353, 6.549], [8.401, 3.446, 11.637], [6.597, 2.604, 15.413], [10.498, 6.438, 8.938], [7.302, 3.362, 10.439], [3.381, 5.581, 11.163], [3.289, 8.769, 6.848], [4.272, 9.977, 7.366], [6.408, 8.715, 10.135], [0.695, 0.975, 12.895], [0.377, 5.302, 11.241], [1.027, 1.058, 6.228], [5.936, 3.129, 9.596], [3.034, 5.487, 8.414], [5.01, 2.081, 10.44], [7.544, 6.204, 7.137], [1.356, 7.624, 10.982], [8.376, 9.32, 8.377], [4.823, 1.536, 11.941], [6.604, 3.128, 13.863], [3.107, 3.1, 7.523], [0.102, 6.146, 7.358], [7.594, 2.522, 5.964], [7.888, 10.376, 6.097], [8.588, 4.873, 12.302], [9.104, 5.886, 6.83], [1.35, 9.315, 8.559], [1.967, 0.647, 12.018], [9.68, 10.17, 10.357], [9.797, 2.917, 10.993], [2.081, 4.222, 8.058], [1.308, 1.248, 7.834], [0.946, 4.78, 7.051], [2.177, 1.953, 5.45], [1.749, 3.355, 12.039], [8.712, 1.345, 8.157], [6.691, 9.913, 11.143], [7.343, 9.203, 7.097], [6.665, 4.953, 6.556], [5.294, 2.638, 13.042], [1.139, 9.95, 5.97], [5.567, 0.082, 12.068], [4.006, 5.647, 9.697], [8.544, 0.18, 9.281], [5.803, 9.532, 7.489], [6.145, 2.661, 8.027], [0.892, 7.412, 6.709], [7.179, 6.339, 8.715], [7.86, 2.559, 12.967], [1.323, 3.669, 9.39], [9.374, 9.031, 11.467], [2.012, 0.276, 8.945], [4.918, 3.121, 5.712], [6.446, 6.477, 11.361], [10.025, 1.533, 5.868], [1.726, 0.812, 10.415], [1.517, 8.318, 12.434], [5.133, 4.497, 9.536], [3.613, 2.255, 6.223], [4.747, 7.042, 9.376], [7.919, 9.387, 12.119], [2.08, 9.527, 23.701], [9.086, 7.856, 24.831], [0.347, 5.419, 23.223], [0.833, 8.849, 21.545], [9.152, 2.447, 22.575], [7.116, 1.612, 17.112], [9.096, 4.43, 23.728], [0.394, 8.306, 18.18], [4.515, 9.721, 18.117], [7.337, 6.611, 24.959], [7.316, 8.633, 21.393], [7.416, 0.953, 22.451], [5.584, 1.463, 24.406], [9.85, 7.579, 19.624], [4.248, 3.887, 17.839], [5.578, 9.274, 19.739], [3.821, 6.046, 21.28], [7.376, 3.517, 22.179], [3.827, 0.128, 24.238], [7.328, 0.127, 24.25], [5.584, 7.864, 24.825], [2.02, 5.879, 19.295], [3.836, 3.383, 22.448], [0.441, 2.107, 19.652], [5.322, 3.902, 20.27], [3.839, 9.05, 25.541], [9.182, 10.231, 20.553], [9.087, 1.46, 24.421], [2.043, 7.186, 20.904], [3.915, 5.139, 19.349], [2.459, 10.066, 21.024], [3.847, 5.422, 23.221], [5.161, 1.119, 17.753], [2.086, 1.464, 24.403], [5.224, 6.621, 19.088], [2.075, 6.957, 23.024], [7.469, 4.028, 20.044], [0.041, 10.28, 18.202], [3.663, 8.594, 21.362], [2.049, 8.612, 19.321], [2.042, 2.556, 22.725], [5.597, 4.436, 23.718], [9.255, 4.657, 19.628], [0.326, 0.126, 24.248], [5.577, 6.956, 23.019], [3.836, 6.609, 24.962], [8.504, 2.181, 20.476], [0.332, 9.046, 25.55], [8.975, 8.267, 17.238], [7.044, 0.035, 20.588], [7.326, 9.048, 25.55], [1.224, 6.974, 16.819], [2.096, 4.434, 23.72], [0.337, 6.605, 24.968], [7.058, 5.869, 21.178], [7.352, 5.42, 23.221], [0.34, 3.536, 22.003], [6.873, 7.018, 15.758], [9.117, 2.067, 17.66], [5.586, 9.528, 23.689], [4.315, 2.304, 19.293], [0.516, 5.903, 21.301], [0.691, 4.287, 19.772], [9.377, 8.335, 21.346], [5.614, 2.553, 22.595], [2.083, 7.859, 24.83], [6.038, 9.19, 16.948], [1.15, 4.787, 14.912], [0.421, 1.08, 22.437], [9.089, 6.952, 23.023], [9.08, 9.523, 23.704], [5.622, 7.471, 20.917], [7.64, 0.424, 18.73], [9.276, 7.49, 10.946], [10.058, 0.161, 14.58], [5.568, 1.477, 20.756], [7.646, 8.654, 16.14], [0.056, 3.958, 16.026], [6.942, 3.43, 18.148], [6.302, 4.712, 14.109], [10.459, 8.904, 12.683], [8.455, 8.606, 14.531], [0.122, 2.261, 15.512], [3.628, 6.402, 15.351], [7.94, 0.112, 15.969], [3.404, 0.862, 22.306], [3.355, 8.749, 16.724], [7.617, 6.546, 13.219], [2.933, 4.846, 13.161], [1.24, 9.138, 15.243], [2.022, 7.31, 13.606], [2.358, 7.69, 15.621], [9.596, 1.09, 19.092], [3.258, 0.487, 19.392], [8.928, 4.631, 15.86], [0.705, 4.117, 17.715], [2.691, 3.37, 20.034], [6.028, 4.943, 16.465]]}, "structure_after_r2SCAN": {"cell_angstrom": [10.5, 10.5, 31.0], "elements": "Si O Si O O O O Si Si Si O Si Si O O O O O Si O O O Si Si O O Si O O Si Si O Si O O O O O Si O O Si O O O O O Si Si O O O O Si Si O O O O O O Si Si O O O O Si O Si O O O Hf Hf O Hf Hf O Hf Hf O O O O O O O O O Hf Hf Hf O O O O O O O Hf Hf Hf Hf O O O O Hf O O O Hf O O Hf O O O O O Hf O O O O O Hf O O O O Hf O Hf Hf Hf Hf O O O O O Hf O O Nd O W W O O O O O O O O O Nd Nd O O W W O O O O Nd", "tags": "11111001000011011001110101010110000100111000010100101100000111001011101122211121121121111122211112121112121211111212221211212212111211111211122111111111111111111111111111", "positions_angstrom": [[6.265, 7.068, 9.89], [2.461, 9.642, 12.266], [0.67, 3.638, 10.808], [3.34, 1.42, 12.468], [7.28, 0.568, 10.199], [4.228, 0.771, 6.397], [3.615, 0.023, 8.751], [0.146, 6.647, 10.493], [8.544, 1.323, 6.513], [1.654, 8.799, 7.017], [7.317, 7.693, 6.494], [6.32, 3.353, 6.549], [8.403, 3.4, 11.585], [6.778, 2.331, 15.382], [10.498, 6.438, 8.938], [7.257, 3.35, 10.446], [3.377, 5.53, 11.166], [3.289, 8.769, 6.848], [4.272, 9.977, 7.366], [6.442, 8.678, 10.089], [0.7, 0.92, 12.972], [0.479, 5.253, 11.232], [1.027, 1.058, 6.228], [5.906, 3.111, 9.592], [3.034, 5.487, 8.414], [4.984, 2.064, 10.441], [7.544, 6.204, 7.137], [1.373, 7.599, 10.984], [8.376, 9.32, 8.377], [4.828, 1.472, 11.93], [6.754, 2.915, 13.85], [3.107, 3.1, 7.523], [0.102, 6.146, 7.358], [7.594, 2.522, 5.964], [7.888, 10.376, 6.097], [8.662, 4.82, 12.245], [9.104, 5.886, 6.83], [1.35, 9.315, 8.559], [1.952, 0.741, 12.027], [9.66, 10.137, 10.37], [9.74, 2.881, 10.823], [2.081, 4.222, 8.058], [1.308, 1.248, 7.834], [0.946, 4.78, 7.051], [2.177, 1.953, 5.45], [1.625, 3.166, 11.974], [8.712, 1.345, 8.157], [6.674, 9.868, 11.111], [7.343, 9.203, 7.097], [6.665, 4.953, 6.556], [5.442, 2.431, 13.069], [1.139, 9.95, 5.97], [5.485, -0.029, 11.991], [4.002, 5.629, 9.704], [8.544, 0.18, 9.281], [5.803, 9.532, 7.489], [6.145, 2.661, 8.027], [0.892, 7.412, 6.709], [7.179, 6.339, 8.715], [7.994, 2.455, 12.899], [1.313, 3.628, 9.344], [9.334, 9.01, 11.485], [2.012, 0.276, 8.945], [4.918, 3.121, 5.712], [6.416, 6.448, 11.347], [10.025, 1.533, 5.868], [1.712, 0.826, 10.413], [1.511, 8.394, 12.377], [5.123, 4.487, 9.518], [3.613, 2.255, 6.223], [4.728, 7.035, 9.398], [7.877, 9.344, 12.124], [2.228, 9.269, 23.576], [9.234, 7.598, 24.707], [0.495, 5.161, 23.098], [0.998, 8.609, 21.392], [9.307, 2.188, 22.467], [7.151, 1.116, 16.982], [9.243, 4.172, 23.604], [0.597, 8.142, 17.89], [4.602, 9.47, 18.03], [7.484, 6.353, 24.834], [7.482, 8.351, 21.251], [7.549, 0.69, 22.344], [5.732, 1.206, 24.281], [10.138, 7.392, 19.419], [4.458, 3.742, 17.668], [5.716, 9.047, 19.625], [3.955, 5.815, 21.161], [7.522, 3.245, 22.082], [3.975, -0.13, 24.114], [7.476, -0.13, 24.125], [5.731, 7.606, 24.7], [2.158, 5.627, 19.203], [3.978, 3.138, 22.308], [0.581, 1.9, 19.552], [5.459, 3.742, 20.159], [3.986, 8.792, 25.417], [9.334, 9.96, 20.454], [9.234, 1.202, 24.297], [2.175, 6.959, 20.754], [4.055, 4.924, 19.21], [2.619, 9.836, 20.866], [3.994, 5.164, 23.097], [5.164, 0.865, 17.564], [2.233, 1.206, 24.279], [5.375, 6.415, 18.961], [2.223, 6.699, 22.9], [7.592, 3.684, 19.962], [0.222, 10.105, 18.11], [3.8, 8.354, 21.24], [2.27, 8.409, 19.123], [2.199, 2.301, 22.618], [5.745, 4.178, 23.594], [9.36, 4.356, 19.492], [0.473, -0.132, 24.124], [5.725, 6.698, 22.894], [3.984, 6.351, 24.837], [8.656, 1.889, 20.411], [0.48, 8.788, 25.425], [9.1, 7.956, 17.126], [7.202, -0.232, 20.488], [7.474, 8.791, 25.425], [1.591, 6.586, 16.868], [2.244, 4.176, 23.595], [0.485, 6.347, 24.843], [7.218, 5.599, 21.071], [7.499, 5.162, 23.096], [0.498, 3.288, 21.884], [6.826, 6.85, 15.769], [9.198, 1.803, 17.573], [5.733, 9.271, 23.565], [4.554, 2.119, 19.107], [0.628, 5.678, 21.179], [0.823, 4.052, 19.643], [9.554, 8.05, 21.145], [5.748, 2.29, 22.479], [2.23, 7.601, 24.705], [6.277, 9.243, 16.87], [0.718, 4.814, 14.846], [0.575, 0.829, 22.324], [9.237, 6.695, 22.899], [9.228, 9.265, 23.579], [5.773, 7.222, 20.79], [7.813, 0.114, 18.646], [9.298, 7.446, 11.004], [10.276, -0.077, 14.692], [5.767, 1.288, 20.617], [7.772, 8.393, 16.041], [-0.09, 3.794, 16.041], [6.93, 2.864, 18.195], [6.531, 4.497, 14.158], [10.462, 8.932, 12.672], [8.554, 8.266, 14.428], [-0.032, 2.168, 15.367], [3.496, 6.029, 15.02], [8.216, -0.152, 15.793], [3.578, 0.609, 22.19], [3.707, 8.415, 16.452], [7.541, 6.39, 13.179], [2.411, 4.951, 13.004], [1.094, 8.798, 15.792], [1.931, 7.417, 13.612], [2.49, 7.412, 15.564], [9.742, 0.867, 18.994], [3.46, 0.275, 19.291], [8.768, 4.43, 16.257], [0.834, 3.864, 17.584], [2.87, 3.139, 19.814], [6.372, 4.573, 16.481]]}, "notes_on_the_results": {"known_limit": "Where our DFT code holds a lanthanide's 4f shell in the core, it uses pslibrary's PAW files with an added f projector. That projector was set by agreement with VASP, so a repeat in VASP isn't wholly independent. "}, "run_times": ["melt and quench of 2 cells with the learned potential PET-MAD, 64 runs (170 atoms): 2,180 to 5,684 s each on 4 vCPUs (AMD EPYC, Intel Xeon).", "r²SCAN relaxation in our DFT code, 128 runs (170 atoms): 143 to 1,262 s each on 16 vCPUs (AMD EPYC, Intel Xeon).", "HSE06 single point in our DFT code, 4 runs (170 atoms): 430 to 771 s each on 16 vCPUs (AMD EPYC, Intel Xeon)."]}